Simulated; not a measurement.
{"formula": "Nb2O5", "space_group": "C2", "property": "point defect", "of": {"defect": "Nb vacancy"}, "method": {"name": "r²SCAN supercell at one k-point, searched from several starting structures in PBEsol, corrected for its size, and set against HSE06's band edges", "program": "VASP 6.6.1, with our DFT code for the band edges and the permittivity, and pydefect 0.10.1 for the correction", "known_error": "This sort of defect wasn't checked systematically, but donors' levels deeper than 0.1 eV were 0.4 eV from measured ones on average, and anion vacancies' 0.6 eV; formation energies were 0.5 eV off for Schottky and Frenkel pairs, nearly all in halides, and a like calculation of neutral oxygen vacancies was 0.8 eV off."}, "notes": ["Charges from +1 to −5 were calculated, in a supercell of 84 atoms whose images lie 10.3 Å apart. There, at one mean-value k-point, away from Γ, VASP relaxed 25 defect structures with PBEsol, and then, with r²SCAN, the best at each charge that the defect held. A relaxation stops, often at its first step in the second functional, once it is predicted to gain under 4 meV more in the first or 8 meV in the second, and that gain is counted. One that runs out of steps may have up to 50 meV left. The size correction (after Kumagai and Oba) uses a static permittivity taken as 12 to over 200 by axis. In our DFT code's perturbation theory with r²SCAN a polar vibration is too near zero in frequency to fix the permittivity, and that vibration is taken as real and very soft.", "The remaining notes are on the crystal's structure and ground state.", "The gap in r²SCAN is typically 20 to 30% too narrow, by our tests."], "caution": "Some of these results are doubtful; see the notes after them.", "values": {"stable_charges": null, "transition_levels": null, "formation_energy_with_fermi_level_at_valence_band_top_eV": null, "formation_energy_with_fermi_level_in_mid_gap_eV": null}, "structure": {"cell": {"a": 6.089, "b": 5.152, "c": 5.763, "beta": 118.44}, "sites": [["Nb", "4c", 0.1908, 0, 0.7944], ["O", "2a", 0, 0.2421, 0], ["O", "4c", 0.0765, 0.6739, 0.8529], ["O", "4c", 0.1758, 0.0224, 0.4633]], "relaxed_in": "r²SCAN", "starting_structure": "a calculated one from the Materials Project"}, "ground_state": {"method": "r²SCAN", "program": "our DFT code", "energy_above_hull_meV_per_atom": 354, "magnetic_order": "none"}, "notes_on_the_results": {"notes": ["The band edges are HSE06's, by our DFT code, 3.3 eV apart. Aligned by the mean electrostatic potential, HSE06's valence-band top lies 0.66 eV below r²SCAN's, and its conduction-band bottom 0.36 eV above r²SCAN's, whose gap is 2.27 eV with the supercell's settings. Unless it is said below, a deep level stays put while those edges move, so its depth changes by that edge's shift.", "The defect's levels aren't settled, since at a charge of −3 and −5 the whole cell rearranged. Started from the same rearrangement, the perfect supercell falls by 11.31 eV in PBEsol, so at the search's rough settings the crystal itself isn't stable.", "These further numbers aren't settled. States at a charge of −3 and −5 aren't counted, since the whole cell rearranged. If they are counted, then by r²SCAN's own states, at −3 and −5, (−3/−5) lies 0.23 eV below the conduction-band bottom. A rearranged cell's energy may include the 11.31 eV that the perfect supercell gains too. The formation energy in mid-gap is then −15.45 eV, under the conditions of growth that favour the defect most.", "The remaining notes are on the crystal's structure and ground state.", "The crystal lies 354 meV per atom above another structure of this formula, a measured one (COD 1528678) in space group C2/c."]}, "run_times": {"this_property": ["Our DFT code, r²SCAN single point (7 atoms, 120 k-points): 9 s on 4 vCPUs (Intel Xeon Platinum 8259CL).", "Our DFT code, HSE06 single point with band energies (7 atoms, 144 k-points, bands at 3 k-points): 30 s on 16 vCPUs (Intel Xeon).", "Our DFT code, r²SCAN single point with band energies (7 atoms, 256 k-points, bands at 4 k-points): 7 s on 4 vCPUs (AMD EPYC 9R45).", "Our DFT code, r²SCAN DFPT Γ-point phonons, permittivity and Born charges with their ground state (7 atoms, 192 k-points, further k-points of its own for the field's response): 3.1 min on 4 vCPUs (AMD EPYC 7571).", "Our DFT code, r²SCAN DFPT Γ-point phonons with their ground state (7 atoms, 720 k-points): 5 s on one H100 GPU.", "pydefect, finite-size charge corrections, 40 runs: 2 to 5 s each on 4 vCPUs, summing to 2.2 min.", "Its runs, timed or not, include those on the perfect crystal, and any on an element, but not those behind its hull of competing phases."]}}